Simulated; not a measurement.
{"formula": "FeRh4PdGa2", "space_group": "P4/mmm", "property": "plasma frequency and Fermi velocity", "method": {"name": "r²SCAN", "program": "The DFT code and BoltzTraP2 26.3.1", "known_error": "In our tests on 28 metals, its plasma frequencies missed the measured ones by 13% in the median and were mostly too high, most of all in the magnets Fe and FeSn, at 1.7 and 2.6 times the measured."}, "notes": ["BoltzTraP2 interpolated the bands from 180 irreducible k-points. The sums over the Fermi surface are at 300 K, without spin–orbit coupling. The plasma frequency is Drude's, unscreened. All electrons are taken to have one mean free path λ, which isn't calculated. Correlations that make electrons heavier are left out.", "These are the figures of the magnetic order that is given, and can change much with that order.", "The remaining notes are on the crystal's structure and ground state.", "r²SCAN puts the magnetic metals Cr, Fe and Co too low in energy beside many of their compounds, so one that has been made can seem unstable, most of all where that element is among its competing phases.", "r²SCAN can give a metal moments that are too large, or that the real one lacks, and can choose the wrong order."], "values": {"plasma_frequency_eV": 4.36, "rms_fermi_velocity_1e5_m_per_s": 5.16, "resistivity_times_mean_free_path_1e-16_ohm_m2": 16.7, "lowest_plasma_frequency_eV": 4.12, "highest_plasma_frequency_eV": 4.47, "resistivity_times_mean_free_path_along_best_axis_1e-16_ohm_m2": 15.1, "resistivity_times_mean_free_path_along_worst_axis_1e-16_ohm_m2": 21.3, "spin_polarisation_of_current_percent": 59}, "structure": {"cell": {"a": 4.209, "c": 6.227}, "sites": [["Fe", "1a", 0, 0, 0], ["Rh", "4i", 0, 0.5, 0.2354], ["Pd", "1d", 0.5, 0.5, 0.5], ["Ga", "1b", 0, 0, 0.5], ["Ga", "1c", 0.5, 0.5, 0]], "relaxed_in": "r²SCAN", "starting_structure": "a calculated one from the Open Quantum Materials Database"}, "ground_state": {"method": "r²SCAN", "program": "dft", "energy_above_hull_meV_per_atom": 53, "magnetic_order": "ferromagnetic"}, "notes_on_the_results": {"notes": ["The plasma frequency is 4.47 eV in the ab plane and 4.12 along c, with a root mean square of 4.36.", "The resistivity times λ is 15.1 × 10⁻¹⁶ Ω m² in the ab plane and 21.3 along c, with a harmonic mean of 16.7.", "The mean plasma frequency is 3.88 eV for the majority spin and 1.97 eV for the minority spin, which add in squares. In these sums the two spins have 0.09 and 0.29 states per eV and atom, with root-mean-square velocities of 9.42 and 2.67 × 10⁵ m/s. With one relaxation time, the current's spin polarisation is 59%, in favour of the majority spin."]}, "run_times": {"this_property": ["r²SCAN single point with band energies, 3 runs (8 atoms, 810 k-points, spin-polarised): from 12 s (bands at 75 k-points) to 25 s (bands at 320 k-points) on 16 vCPUs (AMD EPYC), summing to 52 s.", "BoltzTraP2, band interpolation and Boltzmann transport, 2 runs (8 atoms, 14 bands): 29 s (180 irreducible k-points) and 33 s (75 irreducible k-points) on 4 vCPUs (AMD EPYC).", "Together these used 18 vCPU-minutes."]}}